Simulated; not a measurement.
{"formula": "(H3O)Br·3H2O", "space_group": "P2_1", "property": "relaxed structure and formation energy", "method": {"name": "r²SCAN+rVV10", "program": "dft", "known_error": "On molecular and organic crystals with hydrogen in our tests, none with a Hubbard U, it put 14 formation energies 0.1 eV per atom below their measured enthalpies, and made volumes 5% too small, on average. Its competing phases and elements may have used any of our builds. Put on one zero, their energies agreed within 0.13 meV per atom in nine of ten, but about one magnetic run in fifty ended in another state."}, "notes": ["The hull is built from a list of measured and predicted phases of these elements, in the same method. Most of those were relaxed by a learned potential and then loosely by DFT, which in a few left the potential's cell as it was.", "The formation energy leaves out zero-point energy, which matters with so much hydrogen.", "The cohesive energy is relative to free atoms, and not to free molecules.", "A label such as O1 counts that element's sites, in the structure's order.", "In a crystal of molecules, the gap in r²SCAN+rVV10 was typically 35 to 45% narrower than by G₀W₀ in our tests."], "caution": "Some of these results are doubtful; see the notes after them.", "structure": {"cell": {"a": 6.88, "b": 11.243, "c": 7.173, "beta": 110.77}, "sites": [["O", "2a", 0.0015, 0, 0.3022], ["O", "2a", 0.1155, 0.2196, 0.7991], ["O", "2a", 0.1948, 0.2103, 0.456], ["O", "2a", 0.2221, 0.8486, 0.556], ["O", "2a", 0.245, 0.7181, 0.0033], ["O", "2a", 0.3909, 0.6896, 0.4104], ["O", "2a", 0.4444, 0.2196, 0.0928], ["O", "2a", 0.4613, 0.9874, 0.8063], ["H", "2a", 0.0056, 0.4852, 0.8351], ["H", "2a", 0.0545, 0.1413, 0.8034], ["H", "2a", 0.1174, 0.1411, 0.3828], ["H", "2a", 0.1323, 0.9036, 0.4463], ["H", "2a", 0.143, 0.4931, 0.7034], ["H", "2a", 0.1452, 0.2197, 0.6738], ["H", "2a", 0.1454, 0.2801, 0.3715], ["H", "2a", 0.165, 0.7921, 0.9727], ["H", "2a", 0.2883, 0.707, 0.1485], ["H", "2a", 0.2953, 0.7876, 0.4981], ["H", "2a", 0.3049, 0.2218, 0.9658], ["H", "2a", 0.3279, 0.9022, 0.6632], ["H", "2a", 0.371, 0.6114, 0.4602], ["H", "2a", 0.394, 0.475, 0.1832], ["H", "2a", 0.4232, 0.7229, 0.9527], ["H", "2a", 0.4525, 0.1404, 0.157], ["H", "2a", 0.4556, 0.1993, 0.5422], ["H", "2a", 0.4619, 0.9729, 0.9411], ["Br", "2a", 0.0553, 0.4514, 0.1641], ["Br", "2a", 0.4747, 0.4621, 0.7185]], "relaxed_in": "r²SCAN+rVV10", "before_relaxation": {"source": "a calculated one from the Materials Project", "space_group": "P1", "cell": {"a": 7.047, "b": 7.373, "c": 11.588, "alpha": 89.89, "beta": 89.07, "gamma": 68.32}, "sites": [["O", "1a", 0, 0, 0], ["O", "1a", 0.012, 0.263, 0.2436], ["O", "1a", 0.0742, 0.6006, 0.7147], ["O", "1a", 0.2187, 0.2037, 0.7467], ["O", "1a", 0.2414, 0.7316, 0.8751], ["O", "1a", 0.2927, 0.6367, 0.2324], ["O", "1a", 0.3723, 0.9876, 0.2285], ["O", "1a", 0.4586, 0.4821, 0.0236], ["O", "1a", 0.4813, 0.8933, 0.5227], ["O", "1a", 0.5865, 0.3972, 0.7222], ["O", "1a", 0.6644, 0.7346, 0.726], ["O", "1a", 0.7039, 0.6366, 0.3748], ["O", "1a", 0.7415, 0.1331, 0.2392], ["O", "1a", 0.8946, 0.754, 0.2145], ["O", "1a", 0.9163, 0.1095, 0.7413], ["O", "1a", 0.9407, 0.3751, 0.4998], ["H", "1a", 0.0479, 0.154, 0.749], ["H", "1a", 0.0491, 0.7081, 0.2241], ["H", "1a", 0.083, 0.3682, 0.4867], ["H", "1a", 0.1017, 0.6533, 0.6404], ["H", "1a", 0.1368, 0.8489, 0.9236], ["H", "1a", 0.1571, 0.1568, 0.2395], ["H", "1a", 0.1706, 0.6774, 0.8139], ["H", "1a", 0.1778, 0.3467, 0.7338], ["H", "1a", 0.3025, 0.1703, 0.8173], ["H", "1a", 0.3268, 0.6242, 0.9309], ["H", "1a", 0.3386, 0.8963, 0.517], ["H", "1a", 0.3417, 0.5456, 0.2978], ["H", "1a", 0.3549, 0.8609, 0.2359], ["H", "1a", 0.3582, 0.5652, 0.1604], ["H", "1a", 0.4213, 0.9914, 0.1479], ["H", "1a", 0.47, 0.0298, 0.5067], ["H", "1a", 0.4743, 0.3447, 0.0065], ["H", "1a", 0.5388, 0.3886, 0.643], ["H", "1a", 0.5939, 0.8086, 0.657], ["H", "1a", 0.5997, 0.484, 0.0165], ["H", "1a", 0.6095, 0.5231, 0.7262], ["H", "1a", 0.6132, 0.8204, 0.7941], ["H", "1a", 0.6161, 0.7474, 0.4291], ["H", "1a", 0.6522, 0.164, 0.309], ["H", "1a", 0.7757, 0.2334, 0.7361], ["H", "1a", 0.7816, 0.685, 0.3136], ["H", "1a", 0.7958, 0.9861, 0.2252], ["H", "1a", 0.8063, 0.521, 0.4246], ["H", "1a", 0.8569, 0.0115, 0.9858], ["H", "1a", 0.8769, 0.6967, 0.1397], ["H", "1a", 0.8795, 0.1928, 0.2453], ["H", "1a", 0.9203, 0.6502, 0.7205], ["H", "1a", 0.9379, 0.0377, 0.6653], ["H", "1a", 0.947, 0.241, 0.4834], ["H", "1a", 0.9919, 0.3375, 0.1697], ["H", "1a", 0.9982, 0.1337, 0.989], ["Br", "1a", 0.0207, 0.9021, 0.4938], ["Br", "1a", 0.4235, 0.339, 0.4607], ["Br", "1a", 0.5271, 0.0309, 0.9614], ["Br", "1a", 0.9153, 0.4755, 0.9945]]}}, "values": {"formation_energy_eV_per_atom": -0.999, "energy_above_hull_meV_per_atom": 0, "cohesive_energy_eV_per_atom": 3.42, "band_gap_eV": 4.9, "gap_is_direct": false, "least_direct_gap_eV": 4.92, "density_g_per_cm3": 1.96, "volume_Å3_per_atom": 9.26, "magnetic_order": "none", "dimensions_of_bonding": 0, "is_polar": true, "nearest_neighbours_Å": {"O–H": 0.98, "H–Br": 2.18}, "neighbours": {"O1, O2, O3, O6 and O8": "2 H at 0.98 to 0.99 Å (104 to 107° apart)", "O4 and O7": "3 H at 0.99 to 1.07 Å", "O5": "3 H (2 at 0.98 and 1 at 1.40 Å)", "H1, H2, H5, H7, H8, H13, H14 and H18": "1 O at 0.98 Å, facing 1 Br at 2.27 to 2.41 Å (O–H···Br 150 to 178°)", "H3 and H9": "1 O at 0.98 Å, facing 1 O at 1.77 to 1.78 Å (O–H···O 167 to 174°)", "H4, H6, H10 and H17": "1 O at 0.99 to 1.02 Å, facing 1 O at 1.53 to 1.72 Å (O–H···O 172 to 178°)", "H11 and H12": "1 O at 1.04 to 1.06 Å, facing 1 O at 1.42 to 1.47 Å (O–H···O 174 to 177°)", "H15": "2 O at 1.07 and 1.40 Å (175° apart)", "H16": "1 O at 0.99 Å, facing 1 Br at 2.18 Å (O–H···Br 169°)", "Br1": "5 H at 2.29 to 2.38 Å", "Br2": "1 H at 2.18 Å"}, "lowest_mixture_of_other_formulas": [{"formula": "(H3O)Br·2H2O", "space_group": "Cc", "share_of_atoms": 0.786, "formation_energy_eV_per_atom": -0.978, "structure_is_from": "the Materials Project"}, {"formula": "H2O", "space_group": "R-3", "share_of_atoms": 0.214, "formation_energy_eV_per_atom": -1.067, "structure_is_from": "the Materials Project"}], "energy_above_that_mixture_meV_per_atom": -2}, "notes_on_the_results": {"notes": ["DFT reaches this structure both by itself and after a learned potential has taken the relaxation's first steps. No distortion of lower symmetry was looked for, except any that an order of spins or orbitals brings, so the crystal may be unstable against one.", "The crystal's relaxation began in space group P1 with 56 atoms in the primitive cell, and ended within 0.03 Å of the higher symmetry of space group P2_1.", "The strongest bonds, judged by their lengths, form separate H₅O₂, H₃O and H₂O groups and single Br atoms, and the shortest contact between those is O–H at 1.42 Å. Between atoms other than H it is O–O at 2.49 Å.", "The formation energy is relative to O₂ molecules, H₂ molecules and solid Br₂.", "Learned potentials relaxed some other structures of this formula and put them higher, and DFT didn't calculate them, so one may still be lower.", "No moments survive from a start with parallel spins.", "The band gap is indirect, from the zone-boundary point k = (0.5, 0, −0.5) to Γ. The least direct gap lies at Γ. Here k is in the reciprocal axes of the conventional cell."]}, "run_times": {"relaxation_and_ground_state": ["The learned potential PET-MAD, first guess at the structure, which DFT may not use (56 atoms): 43 s on 4 vCPUs (AMD EPYC).", "r²SCAN+rVV10 single point, 2 runs (56 atoms, 18 k-points, spin-polarised): 21 to 26 s each on 16 vCPUs (Intel Xeon).", "r²SCAN+rVV10 relaxation, 4 runs (56 atoms): from 24 s (12 k-points, 7 steps) to 47 s (18 k-points, 4 steps) on 16 vCPUs (Intel Xeon), summing to 2.5 min.", "r²SCAN+rVV10 single point with band energies, 2 runs (56 atoms, 18 k-points): 60 s (bands at 93 k-points) and 69 s (bands at 33 k-points) on 16 vCPUs (Intel Xeon).", "Together these used 90 vCPU-minutes."]}}